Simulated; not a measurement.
{"formula": "Mg3Pt", "space_group": "P6_3/mmc", "property": "plasma frequency and Fermi velocity", "method": {"name": "r²SCAN", "program": "The DFT code and BoltzTraP2 26.3.1", "known_error": "In our tests on 28 metals, its plasma frequencies missed the measured ones by 13% in the median and were mostly too high, most of all in the magnets Fe and FeSn, at 1.7 and 2.6 times the measured."}, "notes": ["BoltzTraP2 interpolated the bands from 1848 irreducible k-points. The sums over the Fermi surface are at 300 K, without spin–orbit coupling. The plasma frequency is Drude's, unscreened. All electrons are taken to have one mean free path λ, which isn't calculated. Correlations that make electrons heavier are left out.", "The remaining notes are on the crystal's structure and ground state.", "A real form can lie above another if it is made at high pressure or temperature. DFT can also misrank two forms, as r²SCAN puts rutile above anatase, and hcp Co above bcc."], "caution": "The crystal's structure or ground state is in some doubt; see the notes after the results.", "structure": {"cell": {"a": 4.597, "c": 8.273}, "sites": [["Mg", "2b", 0, 0, 0.25], ["Mg", "4f", "1/3", "2/3", 0.5771], ["Pt", "2c", "1/3", "2/3", 0.25]], "relaxed_in": "r²SCAN", "starting_structure": "a calculated one from the Materials Project"}, "values": {"plasma_frequency_eV": 6.02, "rms_fermi_velocity_1e5_m_per_s": 7.62, "resistivity_times_mean_free_path_1e-16_ohm_m2": 11.1, "lowest_plasma_frequency_eV": 5.94, "highest_plasma_frequency_eV": 6.06, "resistivity_times_mean_free_path_along_best_axis_1e-16_ohm_m2": 10.5, "resistivity_times_mean_free_path_along_worst_axis_1e-16_ohm_m2": 11.4}, "ground_state": {"method": "r²SCAN", "program": "dft", "energy_above_hull_meV_per_atom": 17, "magnetic_order": "none"}, "notes_on_the_results": {"notes": ["The plasma frequency is 6.06 eV in the ab plane and 5.94 along c, with a root mean square of 6.02.", "The resistivity times λ is 11.4 × 10⁻¹⁶ Ω m² in the ab plane and 10.5 along c, with a harmonic mean of 11.1.", "The remaining notes are on the crystal's structure and ground state.", "The crystal lies 17 meV per atom above another structure of this formula, one from the Materials Project in space group P6_3cm."]}, "run_times": {"this_property": ["r²SCAN single point with band energies, 2 runs (8 atoms, 405 k-points): 11 s (bands at 56 k-points) and 24 s (bands at 120 k-points) on 4 vCPUs.", "r²SCAN single point with band energies, 7 runs (8 atoms, 405 k-points): from 5 s (bands at 320 k-points) to 23 s (bands at 1,848 k-points) on 16 vCPUs, summing to 69 s.", "BoltzTraP2, band interpolation and Boltzmann transport, 5 runs (8 atoms, 5 bands): from 15 s (120 irreducible k-points) to 49 s (1,848 irreducible k-points) on 4 vCPUs (AMD EPYC), summing to 2.0 min.", "Together these used 29 vCPU-minutes."]}}